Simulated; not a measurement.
{"material": "amorphous Si₈₂Y₁₈ oxide", "nominal_atomic_percent": {"O": 65.64, "Si": 28.18, "Y": 6.19}, "how_its_cells_were_made": "The learned potential PET-MAD-S 1.6 cooled 6 melts of about 99 atoms (starting temperature 4100 to 4400 K) at 90 to 96 K/ps, with its pressure corrected to DFT's, to 45% of their starting temperature, and then to 300 K in a few ps. VASP, in r²SCAN+rVV10 without spin, then relaxed each glass's atoms and volume at 0 K. Springs kept the hot anions from pairing. So fast a quench leaves more disorder than a real glass has, and the composition may really crystallise or unmix.", "cell": "Number 2 of 6. One cell's values scatter about the glass's.", "atoms_in_the_cell": {"O": 65, "Si": 28, "Y": 6}, "structure": {"method": "A learned potential's quench, last relaxed in r²SCAN+rVV10 by our DFT code.", "cubic_cell_side_angstrom": 11.188, "positions_angstrom": {"O": [[5.02, 2.54, 2.54], [11.15, 3.27, 5.39], [0.01, 6.36, 10.05], [2.05, 1.88, 10.03], [0.32, 5.22, 1.4], [10.59, 8.42, 0.4], [11.15, 9.36, 4.48], [6.19, 1.48, 4.52], [2.13, 8.71, 1.76], [3.78, 10.03, 5.24], [9.09, 7.47, 4.96], [6.59, 0.83, 0.98], [9.02, 0.03, 8.81], [10.46, 1.46, 7.1], [8.58, 2.59, 4.88], [6.58, 5.32, 2.21], [4.5, 4.92, 10.81], [3.96, 8.25, 7.22], [10.72, 2.71, 1.07], [3.84, 3.3, 8.71], [6.6, 3.36, 0.53], [1.62, 2.64, 7.49], [4.28, 1.95, 0.22], [8.4, 2.89, 8.3], [6.51, 2.65, 6.64], [4.38, 10.31, 1.78], [1.45, 0.06, 5.6], [10.08, 4.01, 3.3], [3.93, 0.06, 9.65], [3.55, 1.4, 4.57], [2.01, 6.9, 8.38], [1.68, 4.44, 9.46], [4.5, 3.73, 4.84], [2.46, 6.46, 11.03], [8.61, 5.06, 6.49], [10.66, 4.02, 7.74], [8.85, 7.67, 9.82], [1.34, 8.95, 6.73], [3.4, 5.81, 6.22], [4.37, 5.93, 8.55], [6.09, 8.74, 5.81], [7.01, 6.84, 8.18], [11.08, 6.73, 6.91], [11.15, 6.94, 3.65], [2.28, 0.08, 0.64], [4.82, 7.71, 10.85], [8.88, 4.64, 1.07], [6.22, 4.05, 8.88], [5.12, 6.16, 4.26], [6.26, 1.36, 8.98], [8.07, 0.52, 6.34], [8.08, 9.44, 0.54], [9.43, 8.85, 2.69], [10.64, 1.32, 3.65], [4.13, 6.28, 1.8], [2.18, 10.93, 3.15], [7.09, 5.93, 10.85], [2.52, 5.37, 3.85], [0.01, 8.6, 8.95], [10.25, 10.22, 6.68], [6.33, 10.2, 9.9], [8.88, 5.24, 9.17], [5.13, 10.63, 7.44], [10.01, 10.92, 0.94], [6.16, 7.91, 2.5]], "Si": [[10.34, 4.17, 1.62], [2.27, 3.03, 8.92], [3.52, 6.76, 7.5], [5.41, 11.09, 8.96], [0.12, 2.77, 6.95], [9.53, 9.39, 1.19], [7.84, 6.44, 9.48], [10.16, 8.19, 3.95], [7.37, 1.76, 5.58], [10.41, 7.78, 10.12], [2.79, 11.18, 4.66], [3.2, 0.96, 10.76], [7.3, 4.8, 0.85], [9.07, 4.34, 7.88], [4.75, 4.53, 9.26], [1.52, 5.97, 9.82], [0.68, 7.85, 7.69], [10.07, 2.65, 4.24], [2.83, 10.13, 1.83], [3.82, 5.22, 4.73], [5.55, 6.48, 2.69], [5.67, 2.12, 1.11], [4.83, 2.3, 4.12], [4.78, 9.43, 6.39], [6.79, 2.69, 8.22], [9.38, 0.25, 7.3], [0.44, 10.01, 5.87], [4.1, 6.42, 0.15]], "Y": [[0.35, 0.94, 1.78], [7.23, 7.01, 6.08], [1.68, 6.61, 2.26], [8.09, 0.22, 10.7], [5.9, 9.22, 0.79], [10.46, 5.58, 5.26]]}}, "density": {"method": "The volume that VASP's r²SCAN+rVV10 gave after the learned potential's quench.", "known_error": "It was 4% from the measured density (root mean square) in 45 oxide glasses and dense films.", "g_per_cm3": 2.8}, "thermal_conductivity": {"method": "Calculated by the harmonic theory of Allen and Feldman, in r²SCAN+rVV10 without spin, by our plane-wave PAW DFT code. That relaxed the cell's atoms again at its volume, to 0.003 eV/Å, and found its force constants by perturbation theory, at 500 eV and Γ. They were interpolated to 4×4×4 wavevectors, with the long-ranged forces of the Born charges. A mode's diffusivity sums its couplings to the others by the heat flux, and we gave that sum's delta function a Gaussian's standard deviation of 1.4 meV, which is four spacings of the lower half of the modes. The modes have Bose–Einstein statistics, and the structure is frozen at every temperature. Anharmonicity, the long free paths of sound waves, any electrons' heat and a film's interfaces are left out.", "known_error": "It usually reads low, and it failed its check on films. For about 55 bulk oxide glasses at room temperature, it gave a median 0.8 of the measured value, and 0.65 to 1.1 for eight in ten. About a quarter of those were measured as diffusivities, which we multiplied by our own heat capacities. For 19 oxide and nitride films the median was 0.8 too, but that range was 0.5 to 1.6, and it predicted the changes between one laboratory's films no better than assuming none. In–Zn and In–Ga–Zn oxides read 0.45 to 0.75, and no oxide of Hf or Zr could be checked. Other temperatures are nearly unchecked, and the cold values can be much lower still, as Si₃N₄'s was at 100 K.", "at_300_k_w_per_m_k": 0.825, "along_x_y_and_z_at_300_k_w_per_m_k": [0.783, 0.793, 0.898], "by_temperature_w_per_m_k": {"100 K": 0.434, "150 K": 0.588, "200 K": 0.693, "250 K": 0.768, "300 K": 0.825, "400 K": 0.904, "500 K": 0.955, "600 K": 0.989}}, "dielectric_response": {"method": "Perturbation theory in r²SCAN+rVV10 by our DFT code, on a shifted 2×2×2 mesh, with the ions' part from the harmonic modes at Γ. One soft mode can dominate that part in a cell.", "known_error": "These weren't themselves checked against measurements. In 356 oxide cells both constants were a median 2% above those of a method in VASP, whose static constant erred by about 25% against measured oxides. That one was 1.6 to 1.8 times too high for five of nine films with much La or Zr, and only 0.4 to 0.6 of the four highest measured constants, those of Nb₂O₅, SrTa₂O₆, LaLuO₃ and a bismuth borate.", "electronic_dielectric_constant": 2.47, "static_dielectric_constant": 5.73, "mean_born_charges_e": {"O": -1.74, "Si": 3.28, "Y": 3.52}}, "run_times": ["r²SCAN+rVV10 relaxation, perturbation theory with a field and Allen–Feldman sums in our DFT code (99 atoms): 419 s on 16 vCPUs (AMD EPYC)."]}